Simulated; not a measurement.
{"formula": "Hf0.625V0.375O2", "space_group": "P2_1/c", "property": "random alloy", "of": {"alloy": "Hf1-xVxO2", "x": 0.375}, "method": {"name": "r²SCAN on a special quasirandom cell of 48 atoms, at 0 K and without the entropy of mixing; the gap is HSE06's without spin–orbit coupling, from that cell's highest filled level to its lowest empty one", "program": "The DFT code, and icet 4.0 for the arrangement", "known_error": "In our tests on seven magnetic oxides of Ti or V, HSE06's gap was 0.9 to 2.2 eV wider than the measured one."}, "notes": ["The gap is that of one small arrangement, whose outermost levels may lie on a few atoms, so it can differ in a larger cell.", "Without a U, r²SCAN's gap in a compound with moments on an open d shell can be several times too narrow, or missing.", "HSE06 can hold up the moments of an open d shell, and open a false gap in a compound that is really a metal, or make a real gap far too wide.", "r²SCAN can choose the wrong magnetic order for an end member, or give one to a crystal that really has none.", "The distances are means over each shared site's 6 nearest atoms.", "The formation energy is relative to bcc V, hcp Hf and O₂ molecules."], "structure": {"cell": {"a": 5.008, "b": 4.919, "c": 5.349, "beta": 95.79}, "sites": [[{"Hf": 0.625, "V": 0.375}, "4e", 0.2343, 0.0268, 0.2971], ["O", "4e", 0.055, 0.7542, 0.5665], ["O", "4e", 0.439, 0.2101, 0.6172]], "relaxed_in": "r²SCAN", "starting_structure": "one between the relaxed HfO2 and VO2, both begun in the structure of HfO2, which is a measured one from the Crystallography Open Database"}, "values": {"band_gap_eV": 2.41, "mixing_energy_meV_per_atom": 37.7, "interaction_parameter_eV_per_shared_site": 0.483, "formation_energy_eV_per_atom": -3.296, "net_spin_moment_μB_per_atom": 0.12, "mean_sizes_of_spin_moments_in_atomic_spheres_μB": {"V": 0.79}, "density_g_per_cm3": 8.24, "volume_Å3_per_atom": 10.92, "volume_above_vegards_law_percent": 3.1, "mean_nearest_neighbour_distances_Å": {"Hf–O": 2.12, "V–O": 1.98}}, "ground_state": {"method": "r²SCAN", "program": "dft", "energy_above_hull_meV_per_atom": 69}, "notes_on_the_results": {"notes": ["Among measured and predicted phases the hull is of HfO2 (P2_1/c) and VO2 (C2/m), and lies 31 meV per atom below the end members in this structure, from which the mixing energy is taken.", "The cell's spins were started in the ferromagnetic order that was found for VO2. No other start was tried, so a lower state may exist, and a real alloy's spins may be disordered. The mixing energy is taken from each end member's own lowest state, which for HfO2 has no moments.", "An angle of its cell lies 4° from the line between the end members', so it has sheared, and its values may differ from other compositions' for that reason.", "The structure is the supercell's average, in HfO2's symmetry, and the atoms lie up to 0.39 Å from its sites. A learned potential took the relaxation's first steps, and DFT finished it."]}, "run_times": {"this_property": ["r²SCAN single point, 3 runs (12 atoms): from 9 s (48 k-points) to 20 s (280 k-points) on 4 vCPUs (Intel Xeon), summing to 43 s.", "r²SCAN relaxation (12 atoms, 72 k-points, 6 steps): 15 s on 4 vCPUs (Intel Xeon).", "r²SCAN single point with band energies (12 atoms, 72 k-points, bands at 147 k-points): 8 s on 16 vCPUs (Intel Xeon).", "r²SCAN single point with band energies, 3 runs (12 atoms, 72 k-points): from 9 s (bands at 10 k-points) to 12 s (bands at 11 k-points) on 4 vCPUs (Intel Xeon), summing to 32 s.", "r²SCAN+SOC single point with band energies (12 atoms, 48 k-points, bands at 15 k-points): 9 s on 16 vCPUs (Intel Xeon).", "The learned potential PET-OMat, first guess at the structure, which DFT may not use (12 atoms): 10 s on 4 vCPUs (AMD EPYC).", "r²SCAN single point, 6 runs (12 atoms): from 9 s (160 k-points, light settings) to 19 s (160 k-points, spin-polarised, light settings) on 4 vCPUs (AMD EPYC), summing to 87 s.", "r²SCAN single point, 12 runs (spin-polarised): from 6 s (12 atoms, 160 k-points, light settings) to 6.4 min (48 atoms, 180 k-points) on 16 vCPUs (AMD EPYC), summing to 8.6 min.", "r²SCAN relaxation, 4 runs (spin-polarised): from 16 s (12 atoms, 320 k-points, 7 steps) to 3.3 min (48 atoms, 80 k-points, 3 steps) on 16 vCPUs (AMD EPYC), summing to 4.2 min.", "r²SCAN single point with band energies, 6 runs (spin-polarised): from 15 s (12 atoms, 784 k-points, bands at 30 k-points) to 9.2 min (48 atoms, 180 k-points, bands at 162 k-points) on 16 vCPUs (AMD EPYC), summing to 18 min.", "The learned potential PET-OMat, relaxations of the shaken end members, with the choice of their supercell (48 atoms): 49 s on 4 vCPUs (AMD EPYC).", "icet and the learned potential PET-OMat, search for a special quasirandom structure, and its relaxation to start DFT from (48 atoms): 32 s on 4 vCPUs (AMD EPYC).", "r²SCAN relaxation, unconverged, 3 runs (48 atoms, 80 k-points, spin-polarised, 6 steps): 6.8 to 7.8 min each on 16 vCPUs (AMD EPYC), summing to 22 min.", "HSE06 single point with band energies (48 atoms, 18 k-points, bands at 3 k-points, spin-polarised): 3.6 min on 32 vCPUs (AMD EPYC).", "Together these used 17 vCPU-hours.", "Of these, the runs added for a random alloy's supercell (methods run: r²SCAN, a learned potential, HSE06) used 16 vCPU-hours.", "A calculation may also rest on runs that weren't added for it.", "Its runs, timed or not, include those on its pure end members."]}}